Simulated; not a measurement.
{"formula": "Sr3SbBO3", "space_group": "P6_3/mmc", "property": "point defect", "of": {"defect": "N on O's site"}, "method": {"name": "r²SCAN supercell at one k-point, searched from several starting structures in PBEsol, relaxed in VASP, given its energies by single points in our DFT code, corrected for its size, and set against HSE06's band edges", "program": "VASP 6.6.1 for the supercells' structures, with our DFT code for their energies, our DFT code for the band edges and the permittivity, and pydefect 0.10.1 for the correction", "known_error": "Twenty-four acceptors' levels were 0.26 eV from measured ones on average, and mostly too deep, and localised holes were up to 0.8 eV too deep; formation energies were 0.5 eV off for Schottky and Frenkel pairs, nearly all in halides, and a like calculation of neutral oxygen vacancies was 0.8 eV off. All those tests but the oxygen vacancies' had VASP's energies for the supercells, and not our DFT code's. The cells weren't relaxed again in our DFT code, which would usually change the energies only slightly. A capture's relaxation and emission peak are more sensitive to that."}, "notes": ["Charges from +1 to −1 were calculated, in a supercell of 64 atoms whose images lie 10.7 Å apart. There, at one mean-value k-point, away from Γ, VASP relaxed eight defect structures with PBEsol, and then, with r²SCAN, the best at each charge that the defect held. A relaxation stops, often at its first step in the second functional, once it is predicted to gain under 4 meV more in the first or 8 meV in the second, and that gain is counted. One that runs out of steps may have up to 50 meV left. The size correction (after Kumagai and Oba) uses a static permittivity of 10.4 to 11.3 by axis.", "The remaining notes are on the crystal's structure and ground state.", "The gap in r²SCAN is typically 20 to 30% too narrow, by our tests.", "With spin–orbit coupling a gap in r²SCAN is usually too narrow, so it needn't be nearer the real one than the gap without."], "caution": "Some of these results are doubtful; see the notes after them.", "structure": {"cell": {"a": 5.344, "c": 13.673}, "sites": [["Sr", "2b", 0, 0, 0.25], ["Sr", "4f", "1/3", "2/3", 0.6112], ["Sb", "2a", 0, 0, 0], ["B", "2c", "1/3", "2/3", 0.25], ["O", "6h", 0.4829, 0.9658, 0.25]], "relaxed_in": "r²SCAN", "starting_structure": "a calculated one, made by putting other elements into a structure from the Materials Project or the Crystallography Open Database and relaxing it with the learned potential PET-OMat"}, "values": {"host_band_gap_eV": 2.93, "stable_charges": [0, -1], "further_charges_may_be_stable": true, "transition_levels": [{"charges": "0/-1", "above_valence_band_eV": 0.93, "below_conduction_band_eV": 2.0, "kind": "hole localised at the defect"}], "formation_energy_with_fermi_level_at_valence_band_top_eV": {"0": 1.3, "-1": 2.23}, "formation_energy_with_fermi_level_in_mid_gap_eV": 0.77, "growth_for_these_energies": {"favours_the_defect": "most", "chemical_potentials_from_elements_at_0_K_eV": {"N": -1.03, "O": -4.42}, "in_equilibrium_with": ["N₂ gas at 1000 K and 1 bar", "solid Sr₄Sb₂O from the Materials Project", "solid SrBON from the Materials Project"]}, "unpaired_electrons": {"0": 1, "-1": 0}, "capture_of_a_carrier": {"charge_before": 0, "captures": "electron", "zero_phonon_line_eV": 2.0, "relaxation_energy_eV": 0.67, "mean_phonon_energy_meV": 70, "huang_rhys_factor": 9.6, "classical_barrier_to_nonradiative_capture_eV": 0.65, "emission_peak_if_radiative_eV": 1.32, "emission_width_at_300_K_eV": 0.55}}, "ground_state": {"method": "r²SCAN", "program": "our DFT code", "energy_above_hull_meV_per_atom": 0, "magnetic_order": "none"}, "notes_on_the_results": {"notes": ["Aligned by the mean electrostatic potential, HSE06's valence-band top lies 0.24 eV below r²SCAN's, and its conduction-band bottom 0.12 eV above r²SCAN's, whose gap is 2.57 eV with the supercell's settings. These values leave out spin–orbit coupling, which narrows the ground state's gap by 0.15 eV. Unless it is said below, a deep level stays put while those edges move, so its depth changes by that edge's shift.", "The formation energies and levels are from single points in our DFT code with r²SCAN, at the same k-point, on the structures that VASP relaxed: the perfect cell's and the defect's at a charge of −1, and also as the trapped hole distorts it. The elements' energies are our DFT code's too, as the chemical potentials are. The structures, the spins, the orbitals that decide which states count and the relaxation that follows a capture are VASP's. So are r²SCAN's own gap and band edges above, and the energy by which the perfect crystal traps a carrier, which therefore compares only roughly with the energies here.", "At the level (0/−1) the hole is localised on a single N (one with 1 B and 4 Sr neighbours). Its energy is taken from the orbital that it empties, in the distorted cell with that orbital filled, since r²SCAN would spread it out, and moves with the valence-band top from r²SCAN to HSE06. It isn't known whether the defect can turn positive, since no starting structure put a second hole into the first one's distortion.", "At a charge of −1, it has 1 B at 1.40 Å, where O had 1 B at 1.38 Å. At a charge of 0 the defect has the localised hole. 69% of its orbital is on one N, with 7% on one O nearby. The N's bond to B, of 1.40 Å, lengthens by 0.01 Å, and its 4 bonds to Sr, of 2.47 to 2.58 Å, lengthen by between 0.10 and 0.14 Å.", "At a charge of 0 the defect can capture an electron from the conduction-band bottom, which frees 2.00 eV. The atoms then move, by 2.4 amu^½ Å in mass-weighted distance, and give 0.67 eV to phonons, so the emission peaks at 1.32 eV. Of that relaxation, 0.19 eV is the correction for the cell's size, mostly for the ions' polarisation beyond it. The motion and its forces are only those within the cell. By the forces that set off that motion, the phonons' mean energy is 70 meV, and so the Huang–Rhys factor is 9.6. That makes the band 0.51 eV wide at half its height in the cold, and 0.55 eV at 300 K. The two states' parabolas cross 0.65 eV up, which is the classical barrier to capture without light. Any error in HSE06's gap passes into these energies. Stiff modes rule the phonons' mean energy, so the Huang–Rhys factor is a lower bound. In our tests in GaN, this method's emission peaks were 0.15 to 0.9 eV too low.", "By this method a hole also traps itself in the perfect crystal, by 0.32 eV, so no more than the rest of its depth binds it to the defect.", "N₂ and O₂ are taken as no richer than at 1000 K and 1 bar, and all else is at 0 K. With the Fermi level less than 0.70 eV below the conduction-band bottom its energy is below zero, so it would form until it had pushed the Fermi level back.", "Only the nearest neighbours are listed, so longer bonds may be left out. HSE06 often makes so wide a gap too narrow, by a few tenths of an eV or, in the widest, by over 2 eV, so levels may lie further from one edge or both than is given, and one just inside the true gap may be missed. The edges' error also passes into the formation energies of charged states, and of those with a shallow or localised carrier."]}, "run_times": {"this_property": ["Our DFT code, r²SCAN single point, 4 runs: from 6 s (16 atoms, 50 k-points) to 34 s (64 atoms, 1 k-point, charged cell) on 4 vCPUs, summing to 1.7 min.", "Our DFT code, HSE06 single point with band energies (16 atoms, 50 k-points, bands at 3 k-points): 56 s on 16 vCPUs (AMD EPYC).", "Our DFT code, r²SCAN single point with band energies (16 atoms, 108 k-points, bands at 4 k-points): 11 s on 4 vCPUs (Intel Xeon Platinum 8375C).", "Our DFT code, r²SCAN DFPT Γ-point phonons, permittivity and Born charges with their ground state (16 atoms, 50 k-points, further k-points of its own for the field's response): 5.2 min on 4 vCPUs (Intel Xeon Platinum 8175M).", "pydefect, finite-size charge corrections, 17 runs: 2 to 4 s each on 4 vCPUs, summing to 44 s.", "Our DFT code, r²SCAN single point with band energies (16 atoms, 108 k-points, bands at 14 k-points): 18 s on 4 vCPUs (Intel Xeon).", "Its runs, timed or not, include those on the perfect crystal, and any on an element, but not those behind its hull of competing phases."]}}